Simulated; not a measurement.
{"formula": "AgCoPO4", "space_group": "I-4", "property": "band gap", "method": {"name": "HSE06, without phonons or spin–orbit coupling", "program": "dft", "known_error": "In our tests on 44 magnetic insulators of 3d metals, HSE06 missed the measured gap, mostly an edge of absorption, by 0.7 eV on average, and was usually too wide."}, "notes": ["Whether the gap is direct is judged in the zone of the magnetic cell, which is twice as large as the crystal's primitive cell and folds its bands.", "Excitations within a partly filled d shell can absorb light far below this gap.", "The remaining notes are on the crystal's structure and ground state.", "r²SCAN+U can choose the wrong magnetic order, or give one to a crystal that really has none."], "caution": "The crystal's structure or ground state is in some doubt; see the notes after the results.", "values": {"band_gap_eV": 3.48, "gap_type": "indirect", "least_direct_gap_eV": 3.81, "sizes_of_the_largest_moments_within_atomic_spheres_μB": {"Co": 2.55}}, "structure": {"cell": {"a": 5.193, "c": 7.44}, "sites": [["Ag", "2a", 0, 0, 0], ["Co", "2b", 0, 0, 0.5], ["P", "2c", 0, 0.5, 0.25], ["O", "8g", 0.1382, 0.2962, 0.3661]], "relaxed_in": "r²SCAN+U (U = 2.3 eV on Co)", "starting_structure": "a calculated one from the Alexandria database"}, "ground_state": {"method": "r²SCAN+U", "program": "dft", "energy_above_hull_meV_per_atom": 23, "band_gap_eV": 2.32, "magnetic_order": "antiferromagnetic"}, "notes_on_the_results": {"notes": ["The remaining notes are on the crystal's structure and ground state.", "The crystal lies 23 meV per atom above another structure of this formula, a measured one (COD 1007137) in space group P-1."]}, "run_times": {"this_property": ["HSE06 single point (14 atoms, 32 k-points, spin-polarised): 23 s on 16 vCPUs (AMD EPYC)."]}}